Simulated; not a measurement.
{"film": "amorphous Al₂SiO₅", "guest": "Na", "method": "Plane-wave PAW DFT in our DFT code, at Γ, in fixed periodic cells with one added atom of the guest. Many starts were proposed by a learned potential, and r²SCAN found every structure here, with a cutoff of 330 eV, coarse grids and a held total spin. Energies are single points at those structures, with a free spin and the program's search for lower electronic states, in r²SCAN, r²SCAN+rVV10 and PBEsol at 570 eV, and in HSE06 and DD-PBE0 at 510 eV. (The cutoffs are smooth, and the program's warnings quote their upper ends, 10% higher.) Another method may prefer another site, spin or path than r²SCAN's. DD-PBE0 is PBE0 with 1/ε∞ of exact exchange, here 0.39. A full shell with a wide gap was tested for a magnetic state only in r²SCAN. There is no spin–orbit coupling, and no thermal or zero-point term. A cell's highest filled and lowest empty Kohn–Sham levels are given where they lie at the guest, shifted for its images, which can put them outside the gap.", "cells": "The film is modelled by 6 periodic cells, with no surface, which were chosen from 8 for a low energy, a wide gap and few dangling bonds. First the learned potential PET-MAD-S 1.6 quenched them from the melt at a median rate of about 70 K/ps, with springs to keep hot anions from pairing. r²SCAN, in an earlier build of our DFT code, then aged each by keeping whichever of over 100 local disturbances lowered it, and r²SCAN+rVV10 relaxed it to zero stress. This record uses 2 of them.", "check_against_measurements": "We found no measured energy of solution or charge level to check these against. Ten ions' bonds in silica, two silicate glasses and As₂Se₃ were a mean of 3.7% from those in X-ray absorption, and mostly too long, which missed our mark of 3%. The measured ions have compensating charges nearby, which these lack, and six are in a glass of another composition.", "known_errors": "Cells scatter by a median 0.14 eV, and in 10 trials another seed's first search moved the stablest energy by a mean of 0.15 eV (each about 6% of a typical one), and at worst by 0.65 eV. In cells four times as large, 9 energies at charge +1 moved by a mean of 0.02 eV (about 1%), 16 at +2 by 0.10 eV (2%), and 10 at higher charges by 0.25 eV (5%), and at worst by 0.53 eV. About a tenth of charged sites have a potential that is centred away from the guest, and can be further off. VASP's r²SCAN, at the same structures, differed from 21 energies of solution by a mean of 0.04 eV (1.5%). A search twice as hard found a site over 0.1 eV lower for 16 of 81 charges, and ended that much higher for 3. Real films have rarer and deeper sites, and other defects, than a few small cells do, and their density may differ.", "film_alone": {"atoms_in_a_cell": {"Al": 28, "O": 70, "Si": 14}, "density_g_per_cm3": 2.85, "r²SCAN_permittivity_at_Γ_as_a_median_of_three_cells": {"static": 6.53, "optical": 2.55}, "gap_at_Γ_eV": {"r²SCAN": 4.64, "r²SCAN+rVV10": 4.55, "PBEsol": 3.92, "HSE06": 5.75, "DD-PBE0": 7.94}}, "definitions": "An energy of solution is that of moving one atom from its own crystal (bcc Na, relaxed in each semilocal method on a dense mesh), or from the vacuum, to the lowest site found in a cell. Any electrons go to or from the middle of that method's gap. A real contact sets another Fermi level, and each eV higher adds the charge × 1 eV, so a negative energy needn't mean that the metal dissolves. A charge is the whole cell's, and needn't be the guest's oxidation state. Its images are corrected by Kumagai and Oba's scheme. Charges from 0 to +1 were tried. A learned potential relaxed over 100 starts in a cell, in its voids and its bonds, and at each charge r²SCAN relaxed the lowest few and some others. The guest replaces no atom, so a slow reaction with the film could end lower. A charge has values only if r²SCAN leaves no loose electron, hole or spin in the film in at least half of the cells, though the film's own bonds may take up or give a pair of electrons. A level under 0 or over the gap lies in a band. Two of the film's atoms count as bonded up to 0.33 Å over their covalent radii's sum, unless both are Si, Ge, B or P and they share two or more N, O or C neighbours. A bond is listed as broken or made only if their distance also changes by over 0.5 Å, and a metal's contacts with metals, Si or Ge aren't listed.", "stablest_charge_at_mid-gap": {"r²SCAN": "+1", "r²SCAN+rVV10": "+1", "PBEsol": "+1", "HSE06": "+1", "DD-PBE0": "+1"}, "its_mean_energy_of_solution_eV": {"from_its_crystal": {"r²SCAN": -2.38, "r²SCAN+rVV10": -2.52, "PBEsol": -2.23}, "from_the_free_atom": {"r²SCAN": -3.45, "r²SCAN+rVV10": -3.65, "PBEsol": -3.38, "HSE06": -3.52, "DD-PBE0": -3.85}}, "references'_moments_μB": {"the_free_atom": 1.0}, "methods_agree_on": {"the_sign_from_its_crystal": true, "the_sign_from_the_free_atom": true}, "by_charge": {"+1": {"mean_from_its_crystal_eV": {"r²SCAN": -2.38, "r²SCAN+rVV10": -2.52, "PBEsol": -2.23}, "mean_from_the_free_atom_eV": {"r²SCAN": -3.45, "r²SCAN+rVV10": -3.65, "PBEsol": -3.38, "HSE06": -3.52, "DD-PBE0": -3.85}, "r²SCAN_lowest_sites": {"cell 1": {"from_its_crystal_eV": -2.33, "charge_correction_in_that_eV": 0.31, "film's_bonds_changed": "none", "neighbours_Å": "O 2.31, O 2.42, O 2.44, O 2.53, O 2.58", "guest's_Bader_charge_e": 0.91, "cell's_moment_μB": 0, "atoms_within_3.6_Å_of_the_guest_xyz": "O 0.41 -1.81 -1.37; O 0.30 -0.93 2.21; O -0.73 2.33 -0.05; O -2.16 0.10 1.32; O 2.34 0.86 -0.67; O -1.73 -0.69 -2.29; O 2.28 0.62 1.86; Si -0.44 -1.56 -2.74; Si 1.19 0.27 2.97; Si 2.78 1.61 0.68; Al -2.77 -1.53 1.17; Si 0.56 3.41 -0.04; Si -1.83 2.74 -1.20; O 1.80 2.91 0.83"}, "cell 2": {"from_its_crystal_eV": -2.42, "charge_correction_in_that_eV": 0.25, "film's_bonds_changed": {"broken": {"Al–O": 3, "Si–O": 1}, "made": {"Al–O": 2, "Si–O": 1}}, "neighbours_Å": "O 2.22, O 2.27, O 2.39, O 2.41, O 2.53, O 2.57", "guest's_Bader_charge_e": 0.89, "cell's_moment_μB": 0, "atoms_within_3.6_Å_of_the_guest_xyz": "O -0.45 2.15 -0.32; O 1.31 -1.86 0.01; O -0.62 -1.20 -1.97; O -0.87 1.12 1.95; O 1.53 0.22 -2.00; O -1.88 -1.73 0.32; Si -2.04 -1.62 -1.29; Si -0.79 2.55 1.21; Al 2.78 -1.10 0.54; Si 0.72 -0.89 -2.82; O -0.16 -1.20 2.80; Si -1.20 -0.01 3.03; O 3.31 0.45 -0.08; Si 0.77 -3.35 -0.12; O 2.58 -0.68 2.24; O -3.05 -0.54 -1.83"}}}}, "charges_with_no_value": {"0": "In r²SCAN an electron lies in the film, away from the guest, in most or all of the cells."}, "run_times": ["the guest's starting places, by geometry alone, 2 runs: 6 s each on 4 vCPUs (AMD EPYC).", "relaxations with a learned potential, and not DFT, 8 runs (113 atoms): 8 to 21 s each on one shared H100.", "relaxations at each charge, in r²SCAN at the searches' cutoff, in our DFT code, 2 runs (113 atoms): 317 to 394 s each on 8 vCPUs (AMD EPYC).", "single points in r²SCAN, then r²SCAN+rVV10, then PBEsol, with the search for lower states, in our DFT code, 4 runs (112 to 113 atoms): 40 to 105 s each on 8 vCPUs (AMD EPYC, Intel Xeon).", "single points in HSE06, then DD-PBE0, with the search for lower states, in our DFT code, 2 runs (112 atoms): 13 to 15 s each on one H200.", "single points in HSE06, then DD-PBE0, with the search for lower states, in our DFT code (113 atoms): 84 s on 16 vCPUs (AMD EPYC).", "relaxations of the film with the guest taken out, in r²SCAN at the searches' cutoff, in our DFT code, 2 runs (112 atoms): 41 to 137 s each on 4 vCPUs (Intel Xeon).", "relaxations at each charge, in r²SCAN at the searches' cutoff, in our DFT code: 8 s on 4 vCPUs (Intel Xeon).", "single points in HSE06, then DD-PBE0, with the search for lower states, in our DFT code (113 atoms): 17 s on one H100.", "the free atom in r²SCAN, in our DFT code (1 atoms): 24 s on 8 vCPUs (AMD EPYC).", "the free atom in r²SCAN+rVV10, in our DFT code (1 atoms): 30 s on 8 vCPUs (AMD EPYC).", "the free atom in PBEsol, in our DFT code (1 atoms): 10 s on 8 vCPUs (AMD EPYC).", "the free atom in HSE06, in our DFT code (1 atoms): 23 s on 8 vCPUs (AMD EPYC).", "the free atom in DD-PBE0, in our DFT code (1 atoms): 28 s on 8 vCPUs (AMD EPYC).", "the guest's own crystal, relaxed in r²SCAN, in our DFT code (1 atoms): 10 s on 8 vCPUs (AMD EPYC).", "the guest's own crystal, relaxed in r²SCAN+rVV10, in our DFT code (1 atoms): 10 s on 8 vCPUs (AMD EPYC).", "the guest's own crystal, relaxed in PBEsol, in our DFT code (1 atoms): 8 s on 8 vCPUs (AMD EPYC)."]}